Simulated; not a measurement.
{"formula": "Np3Te4", "space_group": "I-43d", "property": "orbital make-up of the electronic states", "method": {"name": "r²SCAN+rVV10, with Löwdin's projections of the states", "program": "our DFT code", "known_error": "In our tests on 61 crystals, our DFT code and VASP agreed within 0.05 eV on a centre and 1 point on a share nine times in ten, but another choice of orbitals often changes a share by 10 to 60% of itself, and typically moves a centre by 0.1 eV, or by 0.3 for an early metal's d and 0.7 for a metal's p."}, "notes": ["Our DFT code projects the states on free atoms' orbitals, made orthogonal by Löwdin's method, and our own script averages over energy, so counts and shares are approximate.", "A shell's centre is the mean energy of the middle 80% of its filled states, over all its element's atoms, and its marks are the means around their 10% and 90% points. Its count includes its share of the bonds, so a formally empty shell has one too.", "Energies are from the Fermi level, and states are counted down to −12 eV, or −17 for Np 6d, Te 5s and Te 5p. A shell may have gaps between its marks, so its centre is a mean and needn't be a level. Weight in a distant band can pull a mark far out, and the centre too.", "In reality the 5f states of Np are much changed by spin–orbit coupling and by correlation, which are left out, so their figures are only a rough guide.", "Densities of states are of both spins, and are converged to about 5%, except beside narrow peaks and in dips. Those at the Fermi level are averaged over about 0.1 eV, so beside a steep edge they take in its tail.", "The rest of the states lies in shells that aren't named, such as most elements' outer s, or in no orbital, as between the atoms. Most metals' empty p shells aren't projected on, so their neighbours' counts and shares take in part of that weight.", "The d shell of Np is wide enough to take in part of the neighbours' states, so its weight in the filled states and at the Fermi level can be too high.", "These states are calculated without spin–orbit coupling, which would split Te 5p.", "The remaining notes are on the crystal's structure and ground state.", "A partly filled 5f shell has several states in r²SCAN, and a calculation can end in one that is up to 0.1 eV per atom above the lowest, with another gap and another ranking of the magnetic orders. In our tests, r²SCAN's volumes for metals with moments on uranium, plutonium or americium ran from 6% too small to 15% too large.", "The ground state's moments on neptunium are the spins alone, without the orbital moments that spin–orbit coupling brings. The real moments on neptunium, and their order, may be quite different, and in many such metals they vanish.", "DFT can miss strong correlation in the 5f bands of neptunium, so the real states at the Fermi level may be quite different.", "r²SCAN+rVV10 can give a metal moments that are too large, or that the real one lacks, and can choose the wrong order."], "caution": "The crystal's structure or ground state is in some doubt; see the notes after the results.", "values": {"filled_shells": {"Np 6d": {"electrons_per_atom": 2.1, "centre_eV": null, "lower_mark_eV": null, "upper_mark_eV": -1.3}, "Np 5f": {"electrons_per_atom": 4.3, "centre_eV": -1.55, "lower_mark_eV": -2.3, "upper_mark_eV": -1.2}, "Te 5s": {"electrons_per_atom": 1.6, "centre_eV": -12.22, "lower_mark_eV": -12.8, "upper_mark_eV": -10.8}, "Te 5p": {"electrons_per_atom": 4.3, "centre_eV": -3.91, "lower_mark_eV": -5.6, "upper_mark_eV": -2.3}}, "states_at_the_fermi_level_per_eV_per_atom": 0.56, "mean_states_per_eV_per_atom_in_ranges_from_the_fermi_level": {"−1.5 to 0 eV": 0.56, "−0.3 to 0 eV": 0.42, "0 to 0.3 eV": 0.89, "0 to 1.5 eV": 1.69}, "shares_at_the_fermi_level_percent": {"Np 5f": 52, "Np 6d": 37, "Te 5p": 6, "Te 5s": 1, "the rest": 4}, "states_at_the_fermi_level_per_eV_per_atom_of_its_element": {"Np 6d": 0.48, "Np 5f": 0.69, "Te 5s": 0.007, "Te 5p": 0.059}}, "structure": {"cell": {"a": 9.446}, "sites": [["Np", "12a", 0.375, 0, 0.25], ["Te", "16c", 0.0749, 0.0749, 0.0749]], "relaxed_in": "r²SCAN+rVV10", "starting_structure": "a measured one from the Crystallography Open Database"}, "ground_state": {"method": "r²SCAN+rVV10", "program": "our DFT code", "energy_above_hull_meV_per_atom": 0, "magnetic_order": "ferromagnetic"}, "notes_on_the_results": {"notes": ["Part of Np 6d lies far down, among the s bands, which pull its lower mark down to −11.3 eV, and can pull its centre too, which comes out at −4.42 eV, so neither is given as a value.", "Within 1.5 eV of the Fermi level the density of states, per eV and atom and averaged over about 0.1 eV, is highest (3.78) at the lower end of that range. Unaveraged, it is under 0.002, as in a gap or a very light band, from about −0.98 to −0.48 eV.", "The remaining notes are on the crystal's structure and ground state.", "A distortion to a lower symmetry strains the crystal by up to 0.3% and shifts atoms by up to 0.03 Å, which is averaged out in the structure that is given."]}, "run_times": {"this_property": ["Our DFT code, r²SCAN+rVV10 single point with density of states (14 atoms, 6×6×6 k-mesh, 10×10×10 k-mesh for the density of states, spin-polarised): 15 min on 16 vCPUs (AMD EPYC)."]}}